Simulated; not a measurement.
{"property": "hyperfine couplings of a paramagnetic defect, as ESR and ENDOR would see them", "host": "germanium", "formula": "Ge", "defect": "Ta on a site of Ge", "symbol": "Ta_Ge", "charge": 0, "spin_S": "1/2", "method": "HSE06 in the plane-wave PAW program VASP 6.6.1 (a patched build), in a supercell at a fixed spin. The starting structure and the spin came from an earlier search over sites, shapes and spins, in r²SCAN and HSE06 in our DFT code.", "no_result": "Its calculation didn't finish. So it has no couplings here, which says nothing of the real defect's.", "run_times": ["an HSE06 relaxation and hyperfine couplings in VASP, with no result as it passed its time limit: 60,004 s on 32 vCPUs (AMD EPYC)."]}